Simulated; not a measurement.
{"formula": "MnHfBr6", "space_group": "P-31c", "property": "refractive index and optical absorption", "method": {"name": "r²SCAN+U+rVV10 by independent particles, moved to HSE06's gap, without excitons, local fields, phonons or spin–orbit coupling", "program": "dft", "known_error": "We have no test on magnets, and in our tests on 54 other crystals with direct gaps over 1.2 eV, it missed the refractive index measured below the gap by 3% on average."}, "notes": ["In a magnet one shift for all transitions is crude, and those within an ion's own shell, which colour many such crystals, are missing. Local fields would lower the index and the absorption most for light polarised perpendicular to its layers. In our tests on four layered semiconductors, that index less the one within the layers was 0.2 to 0.6 too high, so a large birefringence may be half the real one, and a small one many times too small or of the wrong sign.", "Spin–orbit coupling, which is left out, narrows the band gap by an estimated 0.10 eV, and may move the onsets by as much.", "The onsets share the error of HSE06's gap. We have no test on such magnets, and in our tests on 44 magnetic insulators of 3d metals HSE06 missed the measured gap by 0.7 eV on average.", "The remaining notes are on the crystal's structure and ground state.", "In our tests on five chlorides and bromides, the gap in r²SCAN with a U was up to 1.5 eV too narrow.", "r²SCAN+U+rVV10 can choose the wrong magnetic order, or give one to a crystal that really has none."], "values": {"refractive_index_at_long_wavelengths": 2.01, "electronic_permittivity": 4.06, "refractive_index_at_589_nm": 2.08, "refractive_index_at_589_nm_by_polarisation": {"across c": 2.1, "along c": 2.06}, "birefringence_at_long_wavelengths": 0.031, "birefringence_at_589_nm": 0.037, "abbe_number": 19, "onset_of_direct_absorption_at_1_per_μm_eV": 3.89, "onset_above_band_gap_eV": 0.03, "onset_of_direct_absorption_at_10_per_μm_eV": 3.98, "direct_absorption_at_589_nm_per_μm": 0, "efficiency_of_an_ideal_solar_cell_0.5_μm_thick_by_direct_absorption_percent": 0.1}, "structure": {"cell": {"a": 6.648, "c": 12.437}, "sites": [["Mn", "2a", 0, 0, 0.25], ["Hf", "2c", "1/3", "2/3", 0.25], ["Br", "12i", 0.0189, 0.3418, 0.1277]], "relaxed_in": "r²SCAN+U+rVV10 (U = 1.7 eV on Mn)", "starting_structure": "a calculated one, made by putting other elements into a structure from the Materials Project or the Crystallography Open Database and relaxing it with the learned potential PET-OMat"}, "ground_state": {"method": "r²SCAN+U+rVV10", "program": "dft", "energy_above_hull_meV_per_atom": 0, "magnetic_order": "antiferromagnetic"}, "notes_on_the_results": {"notes": ["Every transition is moved up by 0.74 eV, which makes the least direct gap 3.89 eV, as in HSE06. The band gap in HSE06 is 3.86 eV, and without phonons nothing is absorbed between the two.", "The transition across r²SCAN+U+rVV10's least direct gap, at M, is weak: its Kane energy 2|p|²/m is 0.07 eV, as a mean over polarisations (0.07 across c and 0.08 along c). The first transition at that point whose mean Kane energy is 1 eV or more lies 1.12 eV higher. But absorption is strong just above that gap, so the transition across the least direct gap doesn't describe the edge.", "The polarisations' onsets lie close together: their spread, from where one reaches 1 per μm to where all do, is 0.02 eV.", "Up to 11 eV, the mean ε₂, smoothed by 0.1 eV, has peaks of 1.0 at 4.1 eV, 5.1 at 5.1 eV, 5.0 at 7.3 eV and 5.3 at 8.9 eV."]}, "run_times": {"this_property": ["HSE06 single point with band energies (16 atoms, 12 k-points, bands at 5 k-points, spin-polarised): 2.5 min on 16 vCPUs (Intel Xeon).", "r²SCAN+U+rVV10 single point with independent-particle optics (16 atoms, 108 k-points, 187 bands, k·p interpolation between the k-points, spin-polarised): 1.7 min on 16 vCPUs (Intel Xeon).", "r²SCAN+U+rVV10 single point with independent-particle optics (16 atoms, 108 k-points, 1 k-point for the optics, 56 empty bands, spin-polarised): 40 s on 16 vCPUs (AMD EPYC).", "Together these used 78 vCPU-minutes."]}}